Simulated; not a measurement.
{"fragment": "SiH2I", "formula": "SiH2I", "face": "Mo(111)", "about": "Part of a network of reactions for the thermal atomic layer deposition of Mo on itself. The slab was cut from the crystal at rev-vdW-DF2's lattice (a = 3.149 Å), and is 9.7 Å thick, with its lowest 50% of atoms held. In rev-vdW-DF2 its surface energy is 8% above that of the lowest face that was tried, (110). In rev-vdW-DF2's tests of this slab with Cl, CO and an adatom, a finer k-mesh than the energies' moved an energy of adsorption by up to 0.03 eV (1.5%), a wider cell (where the site was the same) by 0.010 eV (0.6%), and more held layers by 0.06 eV (3.7%), where the percentages are of those energies' mean size.", "method": "Plane-wave PAW DFT. rev-vdW-DF2 made the structures and vibrations, from starts that learned potentials proposed, and r²SCAN+rVV10, optB88-vdW and RPBE are single points on those structures. optB88-vdW is close kin to rev-vdW-DF2, so their agreement shows little, and RPBE has no dispersion, so it binds large fragments too weakly. A star marks what is adsorbed. Each fragment is alone in its cell on a clean face, where a film that grows is crowded and rough. Energies are electronic, with no zero-point energy unless they say so. The slab is Mo84, with its lowest 42 atoms held, in a cell of 1.20 nm² by 25 Å, with a dipole correction. Its k-mesh is 2×2 shifted for structures and 3×3 shifted for energies, which are extrapolated from a Gaussian smearing of 0.2 eV. Each energy had a search for lower electronic states. rev-vdW-DF2's also tested for a magnet, and the other methods have spin only where it found one. Free molecules and solids were relaxed in rev-vdW-DF2 too, in cells and meshes of their own, and each method has one cutoff for them and the slab. Atoms count as bonded within 1.22 times the sum of their covalent radii plus 0.1 Å, and hollows of different stacking aren't told apart. Wavenumbers are with the slab held still, so by the reduced mass the stretch of a bond to one of its atoms is too low, by up to about half where that atom is much the lighter.", "search": "The learned potential PET-MAD relaxed 40 starts, which were made by docking it at random sites. It then tried 16 changes to the lowest. Another learned potential relaxed 96 more starts. DFT relaxed 3 of the proposed structures.", "known_errors": ["Against 9 binding energies of H, O and small molecules on Ru, Rh and Ir, derived from measurements, the mean absolute error was 0.33 eV (29% of the mean size) in rev-vdW-DF2, 0.49 (43%) in r²SCAN+rVV10, 0.33 (29%) in optB88-vdW and 0.29 (25%) in RPBE. In rev-vdW-DF2, all of them were too strong. RPBE's error is mostly that of NH₃ and two alkanes, which it binds too weakly or not at all. In rev-vdW-DF2, 7 differences between them of over 0.2 eV (0.61 on average) were 25% off, and 100% had the right sign. So rev-vdW-DF2 missed our pass mark (0.2 eV and 25%, with differences under 50% off and 85% right in sign). Trends between faces are barely tested. No measured case had a halogen, a precursor or a large ligand, or was on Mo or a compound.", "A random 75 early fragments were searched again, about three times as hard and from another seed. In rev-vdW-DF2 that found a state over 0.1 eV lower (3% of a mean formation energy) in 6 of them, by at most 0.8 eV. The larger ones among them had had about 50 to 65 starts on PET-MAD, where later ones have 112."], "first_starts_that_became_something_else_on_PET-MAD": {"2 H* + I* + Si*": 13, "SiH2* + I*": 12, "SiH* + H* + I*": 11}, "run_times": ["a search for a fragment's poses with the learned potential PET-MAD (88 atoms): 204 s on 16 vCPUs (AMD EPYC).", "relaxations with a learned potential, and not DFT (88 atoms): 11 s on one shared H100.", "rev-vdW-DF2 relaxation of a slab, 4 runs (84 to 88 atoms): 71 to 1,028 s each on 16 vCPUs (Intel Xeon).", "rev-vdW-DF2 single point on a slab, with a search for lower electronic states, 2 runs (84 atoms): 55 to 929 s each on 16 vCPUs (AMD EPYC, Intel Xeon).", "r²SCAN+rVV10 single point on a slab, with a search for lower electronic states (84 atoms): 183 s on 16 vCPUs (AMD EPYC).", "optB88-vdW single point on a slab, with a search for lower electronic states (84 atoms): 81 s on 16 vCPUs (Intel Xeon).", "RPBE single point on a slab, with a search for lower electronic states (84 atoms): 168 s on 16 vCPUs (Intel Xeon)."]}